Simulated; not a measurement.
{"formula": "CoNi2", "space_group": "Pnma", "property": "magnetocrystalline anisotropy and orbital moments", "method": {"name": "r²SCAN with spin–orbit coupling, in the projected form, by second variation, summed by tetrahedra, without the spins' canting", "program": "dft", "known_error": "On 20 ferromagnetic metals in our tests, given their measured structures and orders, it had the measured easy direction for 16 and the anisotropy constant within a factor of two for 10, but another order can reverse its sign. r²SCAN has no unique form for spins that can tilt. On 60 random magnets with small cells, in the DFT code but with smearing, older PAW data and coarser k-meshes, the spin–orbit part in its multicollinear form, which we trust less, differed from the projected form's by a median of 21%, and had the other sign for 6."}, "notes": ["The anisotropy field is 2K/M, the magnetic hardness is √(K/μ₀M²), and the bound on the energy product is for a coercivity as large as that field.", "The anisotropy is for 0 K, and includes the dipolar energy. We haven't tested the orbital moments against measurements.", "An element's sites are numbered as they come in the structure.", "The remaining notes are on the crystal's structure and ground state.", "r²SCAN puts the magnetic metals Cr, Fe and Co too low in energy beside many of their compounds, so one that has been made can seem unstable, most of all where that element is among its competing phases.", "r²SCAN can give a metal moments that are too large, or that the real one lacks, and can choose the wrong order."], "values": {"anisotropy_constant_MJ_per_m3": 0.46, "anisotropy_energy_meV_per_magnetic_atom": 0.03, "easy_axis": "c", "hard_axis": "b", "direction_is_clear_of_the_k_point_error": true, "anisotropy_field_T": 0.95, "magnetic_hardness_parameter": 0.62, "bound_on_the_energy_product_kJ_per_m3": 295, "spin_magnetisation_T": 1.22, "orbital_moments_μB": {"spins along c": {"Co": 0.083, "Ni1": 0.046, "Ni2": 0.048}, "spins along a": {"Co": 0.079, "Ni1": 0.046, "Ni2": 0.044}}}, "structure": {"cell": {"a": 4.941, "b": 3.461, "c": 7.424}, "sites": [["Co", "4c", 0.1178, 0.25, 0.0784], ["Ni", "4c", 0.1205, 0.25, 0.4145], ["Ni", "4c", 0.1338, 0.25, 0.7497]], "relaxed_in": "r²SCAN", "starting_structure": "a calculated one from the Alexandria database"}, "ground_state": {"method": "r²SCAN", "program": "dft", "energy_above_hull_meV_per_atom": 10, "magnetic_order": "ferromagnetic"}, "notes_on_the_results": {"notes": ["Spin–orbit coupling is added to the collinear state by second variation. In r²SCAN the spin moments within atomic spheres are Co 2.01, Ni1 0.79, Ni2 0.79 μB. The magnetic atoms are taken to be those of Co, Ni1 and Ni2.", "The easiest direction is c. Spins along a cost 0.0303 meV per magnetic atom more, and along b, the hardest, 0.0321. The barrier between the first two is K = 0.46 MJ/m³, to within about 0.04 from the k-points and how they are summed.", "In meV per magnetic atom, the energy along a less that along c is made of +0.0296 from spin–orbit coupling in second variation with smearing, +0.0006 from removing the smearing and +0.0001 from the dipolar fields between the atoms (without a sample's shape). Half the change in each element's spin–orbit energy is Co +0.0259, Ni +0.0036. That splits what two elements cause together equally between them, and would add up to the first part if second order were exact.", "Orbital moments are means over a site's atoms, projected on orthogonalised (Löwdin) atomic orbitals, in second variation, and positive where parallel to the atom's spin.", "The dipolar part is summed over the spin density of the run without spin–orbit coupling. It leaves out each atom's field on itself, taking an atom to be all the points that lie nearest to it. With touching spheres as the atoms, it would be +0.0002 meV per magnetic atom, in place of +0.0001.", "In its projected form, r²SCAN sees the spin density only along the direction that is being tested, so a tilt of the spins away from that direction has no exchange field. Symmetry lets the spins cant when they lie along some of these directions. The projected form leaves out the energy of that canting, which can exceed the whole anisotropy, and reverse its sign.", "The finest k-mesh has 2,880 points. The directions' energies are summed on it by tetrahedra, which have no smearing but converge more slowly with the k-mesh. The density, the spin and orbital moments and the elements' shares have a Gaussian smearing of 0.1 eV. The PAW data and the cutoff, of 561 eV, are the defaults of the DFT code."]}, "run_times": {"this_property": ["r²SCAN single point (12 atoms, 360 k-points, spin-polarised): 48 s on 8 vCPUs (Intel Xeon).", "NumPy and SciPy, dipolar sum over the spin density: 9 s on 8 vCPUs (Intel Xeon).", "r²SCAN single point with force-theorem magnetic anisotropy, continued from the converged state (12 atoms, 360 k-points, 2,880-point k-mesh for the non-self-consistent bands, spin-polarised): 7.1 min on 8 vCPUs (Intel Xeon).", "Together these used 64 vCPU-minutes."]}}